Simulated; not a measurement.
{"formula": "TaNb2Se6", "space_group": "C2/m", "property": "orbital make-up of the electronic states", "method": {"name": "r²SCAN+rVV10, with Löwdin's projections of the states", "program": "our DFT code", "known_error": "In our tests on 61 crystals, our DFT code and VASP agreed within 0.05 eV on a centre and 1 point on a share nine times in ten, but another choice of orbitals often changes a share by 10 to 60% of itself, and typically moves a centre by 0.1 eV, or by 0.3 for an early metal's d and 0.7 for a metal's p."}, "notes": ["Our DFT code projects the states on free atoms' orbitals, made orthogonal by Löwdin's method, and our own script averages over energy, so counts and shares are approximate.", "A shell's centre is the mean energy of the middle 80% of its filled states, over all its element's atoms, and its marks are the means around their 10% and 90% points. Its count includes its share of the bonds, so a formally empty shell has one too.", "Energies are from the Fermi level, and states are counted down to −17 eV. A shell may have gaps between its marks, so its centre is a mean and needn't be a level. Weight in a distant band can pull a mark far out, and the centre too.", "Densities of states are of both spins, and are converged to about 5%, except beside narrow peaks and in dips. Those at the Fermi level are averaged over about 0.1 eV, so beside a steep edge they take in its tail.", "The rest of the states lies in shells that aren't named, such as most elements' outer s, or in no orbital, as between the atoms. Most metals' empty p shells aren't projected on, so their neighbours' counts and shares take in part of that weight.", "These states are calculated without spin–orbit coupling, which would split Se 4p and Ta 5d."], "caution": "The crystal's structure or ground state is in some doubt; see the notes after the results.", "structure": {"cell": {"a": 13.887, "b": 3.491, "c": 8.776, "beta": 110.15}, "sites": [["Ta", "2a", 0, 0, 0], ["Nb", "4i", 0.3242, 0, 0.6495], ["Se", "4i", 0.027, 0, 0.3064], ["Se", "4i", 0.3144, 0, 0.3529], ["Se", "4i", 0.3582, 0, 0.9709]], "relaxed_in": "r²SCAN+rVV10", "starting_structure": "a calculated one from the Alexandria database"}, "values": {"filled_shells": {"Ta 5d": {"electrons_per_atom": 3.7, "centre_eV": null, "lower_mark_eV": null, "upper_mark_eV": -1.0}, "Nb 4d": {"electrons_per_atom": 4.1, "centre_eV": -3.08, "lower_mark_eV": null, "upper_mark_eV": -0.4}, "Se 4p": {"electrons_per_atom": 4.3, "centre_eV": -3.45, "lower_mark_eV": -5.4, "upper_mark_eV": -1.5}}, "states_at_the_fermi_level_per_eV_per_atom": 0.42, "mean_states_per_eV_per_atom_in_ranges_from_the_fermi_level": {"−1.5 to 0 eV": 0.37, "−0.3 to 0 eV": 0.49, "0 to 0.3 eV": 0.43, "0 to 1.5 eV": 0.5}, "shares_at_the_fermi_level_percent": {"Nb 4d": 53, "Se 4p": 27, "Ta 5d": 16, "the rest": 4}, "states_at_the_fermi_level_per_eV_per_atom_of_its_element": {"Ta 5d": 0.59, "Nb 4d": 1.01, "Se 4p": 0.17}}, "ground_state": {"method": "r²SCAN+rVV10", "program": "our DFT code", "energy_above_hull_meV_per_atom": 31, "magnetic_order": "antiferromagnetic", "kind_of_order_is_decided_in_this_method": false}, "notes_on_the_results": {"notes": ["Part of Ta 5d lies far down, among the s bands, which pull its lower mark down to −9.5 eV, and can pull its centre too, which comes out at −3.75 eV, so neither is given as a value.", "Part of Nb 4d lies far down, among the s bands, which pull its lower mark down to −8.3 eV, so that isn't given as a value.", "Within 1.5 eV of the Fermi level the density of states, per eV and atom and averaged over about 0.1 eV, is highest (0.75) at the upper end of that range. Within 1.5 eV of the Fermi level it is lowest (0.26) at −1.05 eV.", "The remaining notes are on the crystal's structure and ground state.", "The magnetic order is undecided, since the lowest states are too close to rank with confidence. Only some starts reach its moments, and DFT often gives such a metal moments that the real one lacks, so this one's may not be real."]}, "run_times": {"this_property": ["Our DFT code, r²SCAN+rVV10 single point with density of states (18 atoms, 180 k-points, 800-point k-mesh for the density of states, spin-polarised): 3.4 min on 16 vCPUs (AMD EPYC)."]}}